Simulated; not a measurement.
{"formula": "BiPdSe", "space_group": "P2_13", "property": "surface energy and work function", "of": {"face": "(1 1 0)", "termination": "Se, with Pd at 0.99 Å beneath it as cut"}, "method": {"name": "r²SCAN on a slab", "program": "dft", "known_error": "In our r²SCAN tests, work functions were 0.2 eV too low on average and up to 0.7 (37 faces of 16 crystals), and five elements' mean surface energies within 21% of measurement; compounds' are untested."}, "notes": ["The surface stress is rough: in our test on one face of a metal, it went from 0.8 to 1.9 N/m with the mesh and the thickness.", "The cut parts a slightly buckled plane of atoms, and a face that ends in the whole plane can have very different values.", "The cut breaks 10.1 Pd–Se (2.65 Å) and 3.4 Bi–Pd (2.75 Å) bonds per nm², for the two new faces together.", "The slab is bare and stoichiometric. A learned potential (PET-OMat) chose its cut and starting positions, from which r²SCAN relaxed it. A reconstruction may have been missed, and no other thickness was tried.", "The values leave out spin–orbit coupling."], "structure": {"cell": {"a": 6.497}, "sites": [["Bi", "4a", 0.3719, 0.3719, 0.3719], ["Pd", "4a", 0.0105, 0.0105, 0.0105], ["Se", "4a", 0.6184, 0.6184, 0.6184]], "relaxed_in": "r²SCAN", "starting_structure": "a calculated one from the Materials Project", "slab": {"atoms": 36, "thickness_A": 13.8, "surface_cell": {"a": 6.5, "b": 9.19, "gamma": 90.0}}}, "values": {"surface_energy_J_per_m2": 0.71, "work_function_eV": 5.04, "tensile_surface_stress_averaged_over_directions_N_per_m": 0.9, "outer_atoms_move_out_from_slab_middle_A": {"Se": -0.02}}, "ground_state": {"method": "r²SCAN", "program": "dft", "energy_above_hull_meV_per_atom": 0, "magnetic_order": "none"}, "run_times": {"this_property": ["The learned potential PET-OMat, first guess at the structure, which DFT may not use (12 atoms): 9 s on 4 vCPUs (AMD EPYC).", "The learned potential PET-OMat, screening and relaxations of candidate slabs, 3 runs (at most 112 atoms): from 78 s (1 face) to 4.2 min (7 faces) on 16 vCPUs, summing to 7.0 min.", "r²SCAN relaxation in a fixed cell, 4 runs (cell with vacuum): from 53 s (36 atoms, 16 k-points, 7 steps) to 5.8 min (72 atoms, 12 k-points, 6 steps) on 16 vCPUs (AMD EPYC), summing to 10 min.", "r²SCAN single point, 7 runs: from 37 s (12 atoms, 810 k-points) to 4.1 min (72 atoms, 24 k-points, cell with vacuum) on 16 vCPUs (AMD EPYC), summing to 12 min.", "r²SCAN single point (12 atoms, 648 k-points): 78 s on 4 vCPUs (AMD EPYC).", "Together these used 7.7 vCPU-hours.", "These runs were for 4 cuts of its faces together."]}}